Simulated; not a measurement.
{"material": "amorphous Mg₀.₅Ti₀.₅O₁.₂₉N₀.₁₄ on SiGe₃", "family": "amorphous insulators on silicon, germanium and other cubic channels", "design": {"channel": "SiGe3", "host": "Mg", "guest": "Ti", "share": 0.5, "nitrogen": 0.1}, "what": "one periodic stack of amorphous Mg₀.₅Ti₀.₅O₁.₂₉N₀.₁₄ and SiGe₃(001), with two interfaces", "formula": "Mg29Ti29Ge64N10O88Si24", "method": "A stack is periodic, with two abrupt interfaces on SiGe₃(001), and has no native oxide, interlayer, hydrogen or fixed charge. The insulator has just enough extra anions to take the electrons of the faces' cut bonds. The channel is an unstrained, ordered cell of eight atoms, and not a random alloy. The insulator was melted and quenched between the faces by the learned potential PET-MAD, with every mass set to 25 u, under restraints that keep the channel whole, its back bonds free of anions, the anions apart and the film unpolarised. Then r²SCAN relaxed it for up to about eight steps at one k-point, with the channel's inner planes held, and lined up the two sides by the potentials at their atoms. The insulator's edges are medians over 6 cells of the glass alone, which PET-MAD quenched and r²SCAN relaxed. They are from PBE0 with 1/ε∞ of exact exchange, in one snapshot of PET-MAD's zero-point and 300 K vibrations. The channel's edges are HSE06's at r²SCAN's lattice, with the valence edge raised as spin–orbit coupling raises r²SCAN's. The code is our DFT code, but for the channel's lattice and spin–orbit shift and the glass's ε∞, which are VASP's.", "check_against_measurements": {"summary": "This method failed its check, against internal photoemission from one group on 12 channels and photoemission from seven groups on silicon. Between channels, a change in the insulator's conduction edge over the channel's valence edge was 0.68 eV off (root mean square), where 0.5 was allowed and predicting no change gives 0.70. A change of insulator was 0.69 eV off for electrons, against 0.64, and 0.87 for holes, against 0.92. Without silica, both were about twice as far off as predicting no change. Against internal photoemission, the conduction edges of insulators other than silica lay 0.5 eV too low on silicon, on average, and 0.5 eV too high on germanium. Barriers for holes were 0.7 eV too high on average, and Al₂O₃'s and HfO₂'s on silicon 0.9 to 2.3 eV too high. Nine of the alloy channels weren't compared, SiGe among them. The channel's gap, which the barrier for electrons subtracts, is unchecked, as are the density, the permittivity and the bonds.", "properties": {}}, "caveats": ["The potential feels no long-range field, and it sets where the ions near the interface end up, and so the interface's dipole. Melting eight pairs again in r²SCAN moved their mean barriers by up to 0.7 eV, and the standard errors leave that out.", "A stack has a gap if r²SCAN gives it over 0.3 eV at its one k-point. The others are averaged in, and the mean is unsound if they are the majority.", "By our own rule, a cell is partly crystallised if its cations' strongest Bragg peak is over half a perfect crystal's. Glassy ones have 0.15 to 0.4 of it, and some lie between.", "The hybrid's gaps of these glasses can miss those of real films by about 2 eV either way. Silica's is 9.9 eV against a measured 8.9 (Afanas'ev and Stesmans, 2000)."], "this_stack": {"electron_barrier_ev": 1.68, "hole_barrier_ev": 2.257, "r2scan_gap_at_one_k_point_ev": 0.486}, "mean_of_all_stacks": {"electron_barrier_ev": 1.401, "hole_barrier_ev": 2.536, "percent_with_a_gap": 100.0}, "partly_crystallised": false, "strongest_bragg_peak_of_the_cations": 0.217, "mean_atom_of_the_channel_faces": {"bonds_to_insulator_anions": 2.0, "bonds_to_insulator_cations": 0.312, "bonds_along_the_face": 0.0, "share_with_under_four_bonds": 0.062}, "largest_force_left_ev_angstrom": 0.508, "quench_ps": 14.7, "structure_from_learned_potential": {"lattice_angstrom": [[11.229, 0.0, 0.0], [0.0, 11.229, 0.0], [0.0, 0.0, 30.868]], "sites_fractional": [["Ge", 0.0293, 0.021, 0.4736], ["Ge", 0.2433, 0.2362, 0.4555], ["Ge", 0.9867, 0.4837, 0.4558], ["Ge", 0.2685, 0.7757, 0.4496], ["Ge", 0.4899, 0.9788, 0.4546], ["Ge", 0.7634, 0.2727, 0.4531], ["Ge", 0.5096, 0.5322, 0.4551], ["Ge", 0.7382, 0.7483, 0.4492], ["Ge", 0.3753, 0.1192, 0.4095], ["Ge", 0.3712, 0.6284, 0.4052], ["Ge", 0.8818, 0.1173, 0.4139], ["Ge", 0.8767, 0.6235, 0.4084], ["Si", 0.1288, 0.3748, 0.4105], ["Si", 0.1259, 0.8981, 0.4117], ["Si", 0.6231, 0.3873, 0.4111], ["Si", 0.6295, 0.8855, 0.4056], ["Si", 0.2503, 0.001, 0.3634], ["Si", 0.248, 0.4972, 0.3644], ["Si", 0.7558, 0.006, 0.3642], ["Si", 0.7488, 0.5006, 0.3642], ["Ge", 0.0001, 0.2497, 0.3661], ["Ge", 0.0077, 0.758, 0.3669], ["Ge", 0.503, 0.2533, 0.3666], ["Ge", 0.5039, 0.7544, 0.3629], ["Ge", 0.1264, 0.1236, 0.3183], ["Ge", 0.3736, 0.3764, 0.3183], ["Ge", 0.1264, 0.6236, 0.3183], ["Ge", 0.3736, 0.8764, 0.3183], ["Ge", 0.6264, 0.1236, 0.3183], ["Ge", 0.8736, 0.3764, 0.3183], ["Ge", 0.6264, 0.6236, 0.3183], ["Ge", 0.8736, 0.8764, 0.3183], ["Ge", 0.0014, 0.9986, 0.2718], ["Ge", 0.2486, 0.2514, 0.2718], ["Ge", 0.0014, 0.4986, 0.2718], ["Ge", 0.2486, 0.7514, 0.2718], ["Ge", 0.5014, 0.9986, 0.2718], ["Ge", 0.7486, 0.2514, 0.2718], ["Ge", 0.5014, 0.4986, 0.2718], ["Ge", 0.7486, 0.7514, 0.2718], ["Ge", 0.3736, 0.1236, 0.2264], ["Ge", 0.3736, 0.6236, 0.2264], ["Ge", 0.8736, 0.1236, 0.2264], ["Ge", 0.8736, 0.6236, 0.2264], ["Si", 0.1264, 0.3764, 0.2263], ["Si", 0.1264, 0.8764, 0.2263], ["Si", 0.6264, 0.3764, 0.2263], ["Si", 0.6264, 0.8764, 0.2263], ["Si", 0.2486, 0.9986, 0.1819], ["Si", 0.2486, 0.4986, 0.1819], ["Si", 0.7486, 0.9986, 0.1819], ["Si", 0.7486, 0.4986, 0.1819], ["Ge", 0.0014, 0.2514, 0.1819], ["Ge", 0.0014, 0.7514, 0.1819], ["Ge", 0.5014, 0.2514, 0.1819], ["Ge", 0.5014, 0.7514, 0.1819], ["Ge", 0.1264, 0.1236, 0.1364], ["Ge", 0.3736, 0.3764, 0.1364], ["Ge", 0.1264, 0.6236, 0.1364], ["Ge", 0.3736, 0.8764, 0.1364], ["Ge", 0.6264, 0.1236, 0.1364], ["Ge", 0.8736, 0.3764, 0.1364], ["Ge", 0.6264, 0.6236, 0.1364], ["Ge", 0.8736, 0.8764, 0.1364], ["Ge", 0.0005, 0.9984, 0.088], ["Ge", 0.2492, 0.2575, 0.0894], ["Ge", 0.9919, 0.5039, 0.0886], ["Ge", 0.2519, 0.7514, 0.0876], ["Ge", 0.4991, 0.9982, 0.0908], ["Ge", 0.7558, 0.2498, 0.089], ["Ge", 0.4973, 0.4983, 0.0879], ["Ge", 0.7506, 0.7525, 0.0901], ["Ge", 0.3826, 0.1323, 0.0459], ["Ge", 0.3731, 0.6253, 0.0392], ["Ge", 0.8738, 0.1205, 0.0403], ["Ge", 0.8627, 0.6272, 0.0402], ["Si", 0.1201, 0.3825, 0.0454], ["Si", 0.1328, 0.8826, 0.0424], ["Si", 0.6336, 0.3771, 0.0453], ["Si", 0.6205, 0.8707, 0.0472], ["Si", 0.2405, 0.0336, 0.0018], ["Si", 0.2167, 0.5162, 0.9973], ["Si", 0.7292, 0.9998, 0.0012], ["Si", 0.7101, 0.5235, 0.9956], ["Ge", 0.0212, 0.2399, 0.997], ["Ge", 0.0201, 0.7366, 0.9985], ["Ge", 0.5447, 0.2234, 0.9988], ["Ge", 0.5172, 0.7406, 0.9927], ["O", 0.9601, 0.8938, 0.8734], ["Ti", 0.4574, 0.3758, 0.78], ["O", 0.3583, 0.7728, 0.8144], ["Mg", 0.3936, 0.1096, 0.7099], ["Ti", 0.1069, 0.969, 0.8587], ["N", 0.752, 0.5328, 0.7265], ["O", 0.5135, 0.8405, 0.5571], ["Mg", 0.4434, 0.4993, 0.9492], ["Mg", 0.9072, 0.0952, 0.61], ["O", 0.3578, 0.0316, 0.5772], ["O", 0.5797, 0.9162, 0.7979], ["Mg", 0.2035, 0.2042, 0.5465], ["Ti", 0.8554, 0.8682, 0.9152], ["O", 0.7419, 0.4828, 0.6386], ["Mg", 0.9121, 0.2513, 0.5287], ["O", 0.4722, 0.195, 0.658], ["O", 0.2478, 0.0863, 0.6604], ["O", 0.7156, 0.6931, 0.7923], ["O", 0.5635, 0.3541, 0.7364], ["O", 0.1586, 0.805, 0.5877], ["O", 0.0651, 0.3313, 0.5466], ["O", 0.3896, 0.3463, 0.8397], ["Mg", 0.7446, 0.8766, 0.6542], ["Mg", 0.414, 0.7184, 0.5246], ["O", 0.7127, 0.6647, 0.5871], ["O", 0.8209, 0.2578, 0.5861], ["O", 0.0942, 0.902, 0.6577], ["Mg", 0.8731, 0.911, 0.5289], ["Ti", 0.6641, 0.9642, 0.7489], ["Mg", 0.1608, 0.2321, 0.6368], ["N", 0.0947, 0.4041, 0.7648], ["Ti", 0.7663, 0.3652, 0.8303], ["O", 0.3683, 0.6227, 0.9034], ["O", 0.1852, 0.7242, 0.7517], ["O", 0.7476, 0.501, 0.8682], ["Mg", 0.3596, 0.7817, 0.8789], ["O", 0.0203, 0.5583, 0.5058], ["N", 0.0091, 0.3033, 0.9431], ["O", 0.3027, 0.9601, 0.7301], ["Ti", 0.4782, 0.2859, 0.8923], ["O", 0.9492, 0.6314, 0.7495], ["O", 0.9435, 0.4705, 0.6055], ["N", 0.9815, 0.5364, 0.8965], ["O", 0.9004, 0.8484, 0.7645], ["O", 0.4479, 0.9381, 0.8921], ["Ti", 0.8916, 0.4035, 0.918], ["O", 0.0981, 0.9125, 0.7935], ["O", 0.2918, 0.2993, 0.5929], ["Mg", 0.8797, 0.1425, 0.7002], ["O", 0.192, 0.5503, 0.5783], ["Mg", 0.3743, 0.4077, 0.545], ["Ti", 0.2377, 0.3665, 0.7334], ["O", 0.6056, 0.1406, 0.5819], ["O", 0.1249, 0.0892, 0.5884], ["Mg", 0.3002, 0.0449, 0.8997], ["Ti", 0.7874, 0.6944, 0.743], ["O", 0.8908, 0.3619, 0.4746], ["Mg", 0.0869, 0.7096, 0.8971], ["Ti", 0.0519, 0.4854, 0.5615], ["O", 0.4477, 0.5367, 0.5074], ["Ti", 0.4113, 0.3238, 0.6358], ["N", 0.7509, 0.2802, 0.6837], ["O", 0.0174, 0.0836, 0.7333], ["O", 0.7006, 0.8337, 0.7154], ["Ti", 0.8797, 0.6064, 0.8585], ["Mg", 0.3065, 0.7978, 0.7028], ["O", 0.797, 0.042, 0.6578], ["O", 0.9678, 0.6807, 0.579], ["O", 0.5738, 0.0746, 0.7236], ["O", 0.7954, 0.7231, 0.8949], ["O", 0.3326, 0.2175, 0.903], ["O", 0.7067, 0.4528, 0.5428], ["Mg", 0.5387, 0.7207, 0.7942], ["Ti", 0.6728, 0.3049, 0.5597], ["O", 0.5519, 0.6874, 0.6528], ["O", 0.1958, 0.844, 0.883], ["Mg", 0.9808, 0.1755, 0.8867], ["O", 0.2439, 0.7148, 0.5012], ["O", 0.2708, 0.4388, 0.9575], ["Mg", 0.6828, 0.2284, 0.7528], ["O", 0.5645, 0.749, 0.8636], ["Ti", 0.5157, 0.0133, 0.5634], ["Ti", 0.0019, 0.8205, 0.6183], ["Ti", 0.9539, 0.011, 0.7798], ["O", 0.6194, 0.3196, 0.8136], ["O", 0.4051, 0.848, 0.4695], ["N", 0.2303, 0.5497, 0.8275], ["Mg", 0.7122, 0.6233, 0.5268], ["Mg", 0.2826, 0.9214, 0.7906], ["Ti", 0.3802, 0.5178, 0.8571], ["O", 0.7131, 0.2361, 0.5059], ["N", 0.3389, 0.2585, 0.762], ["O", 0.1273, 0.3157, 0.8562], ["Mg", 0.2626, 0.2198, 0.8273], ["O", 0.7901, 0.4462, 0.962], ["O", 0.0134, 0.6957, 0.8327], ["O", 0.7799, 0.7812, 0.5028], ["Ti", 0.8736, 0.3458, 0.6463], ["O", 0.5754, 0.1628, 0.8839], ["Mg", 0.6342, 0.1158, 0.649], ["Ti", 0.4972, 0.8017, 0.6182], ["Ti", 0.6652, 0.425, 0.6927], ["Ti", 0.7327, 0.1297, 0.9083], ["O", 0.4274, 0.7058, 0.7392], ["Mg", 0.5808, 0.5405, 0.6104], ["O", 0.9527, 0.4199, 0.6912], ["O", 0.1303, 0.6249, 0.9808], ["N", 0.601, 0.6042, 0.97], ["O", 0.8697, 0.0681, 0.9254], ["O", 0.3447, 0.8424, 0.6376], ["O", 0.1222, 0.079, 0.9001], ["Ti", 0.0327, 0.7537, 0.7789], ["O", 0.9835, 0.2164, 0.6489], ["N", 0.8167, 0.2705, 0.8798], ["Ti", 0.2639, 0.6775, 0.6111], ["O", 0.9902, 0.7871, 0.9458], ["O", 0.0255, 0.8775, 0.4997], ["O", 0.4095, 0.6534, 0.5864], ["O", 0.7887, 0.0697, 0.7599], ["N", 0.6341, 0.0959, 0.9715], ["Ti", 0.9116, 0.455, 0.7472], ["O", 0.8753, 0.7425, 0.6523], ["O", 0.9151, 0.4803, 0.8151], ["O", 0.275, 0.6379, 0.666], ["O", 0.8278, 0.3207, 0.7724], ["O", 0.5008, 0.3161, 0.9552], ["Mg", 0.1873, 0.3082, 0.9201], ["O", 0.9833, 0.09, 0.8284], ["O", 0.9087, 0.9251, 0.5907], ["O", 0.5168, 0.3737, 0.5842], ["O", 0.4681, 0.5547, 0.8091], ["O", 0.9217, 0.0802, 0.5126], ["Ti", 0.2302, 0.9867, 0.6136], ["Mg", 0.494, 0.9637, 0.9535], ["O", 0.149, 0.14, 0.989], ["Mg", 0.1488, 0.007, 0.7051], ["O", 0.6285, 0.6382, 0.4694], ["O", 0.5141, 0.4544, 0.8933], ["O", 0.263, 0.337, 0.675], ["O", 0.2616, 0.0445, 0.8345], ["Ti", 0.3058, 0.6427, 0.7807], ["Mg", 0.4338, 0.5871, 0.6931], ["Mg", 0.638, 0.6147, 0.899], ["O", 0.3062, 0.2953, 0.5024], ["O", 0.3229, 0.9914, 0.962], ["O", 0.15, 0.1281, 0.4857], ["O", 0.7834, 0.8931, 0.9722], ["Mg", 0.0901, 0.7347, 0.5294], ["O", 0.3486, 0.4869, 0.7444], ["O", 0.5341, 0.0381, 0.5043], ["Ti", 0.0907, 0.4482, 0.8228], ["Ti", 0.8412, 0.614, 0.6156], ["Ti", 0.5795, 0.9047, 0.8585], ["O", 0.7097, 0.9628, 0.8863], ["O", 0.5051, 0.4528, 0.6623], ["O", 0.5864, 0.9382, 0.6273]]}, "structure_after_r2scan": {"lattice_angstrom": [[11.229, 0.0, 0.0], [0.0, 11.229, 0.0], [0.0, 0.0, 30.868]], "sites_fractional": [["Ge", 0.0245, 0.0128, 0.47], ["Ge", 0.2388, 0.2292, 0.4542], ["Ge", 0.9834, 0.4765, 0.4549], ["Ge", 0.2665, 0.7666, 0.4485], ["Ge", 0.4838, 0.9705, 0.4532], ["Ge", 0.7617, 0.2664, 0.4513], ["Ge", 0.5087, 0.5253, 0.4539], ["Ge", 0.7355, 0.7403, 0.4486], ["Ge", 0.3728, 0.1148, 0.4089], ["Ge", 0.3706, 0.6227, 0.4046], ["Ge", 0.8793, 0.1117, 0.4138], ["Ge", 0.8759, 0.6195, 0.4081], ["Si", 0.127, 0.3706, 0.4103], ["Si", 0.1275, 0.8931, 0.4121], ["Si", 0.6226, 0.3823, 0.4107], ["Si", 0.6287, 0.8813, 0.4063], ["Si", 0.2482, 0.998, 0.3626], ["Si", 0.2461, 0.494, 0.3637], ["Si", 0.7536, 0.0033, 0.3638], ["Si", 0.7473, 0.4987, 0.3636], ["Ge", 0.9969, 0.2471, 0.3656], ["Ge", 0.007, 0.7562, 0.3664], ["Ge", 0.5012, 0.2503, 0.3658], ["Ge", 0.5024, 0.7522, 0.3628], ["Ge", 0.1264, 0.1236, 0.3183], ["Ge", 0.3736, 0.3764, 0.3183], ["Ge", 0.1264, 0.6236, 0.3183], ["Ge", 0.3736, 0.8764, 0.3183], ["Ge", 0.6264, 0.1236, 0.3183], ["Ge", 0.8736, 0.3764, 0.3183], ["Ge", 0.6264, 0.6236, 0.3183], ["Ge", 0.8736, 0.8764, 0.3183], ["Ge", 0.0014, 0.9986, 0.2718], ["Ge", 0.2486, 0.2514, 0.2718], ["Ge", 0.0014, 0.4986, 0.2718], ["Ge", 0.2486, 0.7514, 0.2718], ["Ge", 0.5014, 0.9986, 0.2718], ["Ge", 0.7486, 0.2514, 0.2718], ["Ge", 0.5014, 0.4986, 0.2718], ["Ge", 0.7486, 0.7514, 0.2718], ["Ge", 0.3736, 0.1236, 0.2264], ["Ge", 0.3736, 0.6236, 0.2264], ["Ge", 0.8736, 0.1236, 0.2264], ["Ge", 0.8736, 0.6236, 0.2264], ["Si", 0.1264, 0.3764, 0.2263], ["Si", 0.1264, 0.8764, 0.2263], ["Si", 0.6264, 0.3764, 0.2263], ["Si", 0.6264, 0.8764, 0.2263], ["Si", 0.2486, 0.9986, 0.1819], ["Si", 0.2486, 0.4986, 0.1819], ["Si", 0.7486, 0.9986, 0.1819], ["Si", 0.7486, 0.4986, 0.1819], ["Ge", 0.0014, 0.2514, 0.1819], ["Ge", 0.0014, 0.7514, 0.1819], ["Ge", 0.5014, 0.2514, 0.1819], ["Ge", 0.5014, 0.7514, 0.1819], ["Ge", 0.1264, 0.1236, 0.1364], ["Ge", 0.3736, 0.3764, 0.1364], ["Ge", 0.1264, 0.6236, 0.1364], ["Ge", 0.3736, 0.8764, 0.1364], ["Ge", 0.6264, 0.1236, 0.1364], ["Ge", 0.8736, 0.3764, 0.1364], ["Ge", 0.6264, 0.6236, 0.1364], ["Ge", 0.8736, 0.8764, 0.1364], ["Ge", 0.0045, 0.9948, 0.0882], ["Ge", 0.251, 0.255, 0.0899], ["Ge", 0.9925, 0.5013, 0.0891], ["Ge", 0.2492, 0.7522, 0.0883], ["Ge", 0.4969, 0.9984, 0.0916], ["Ge", 0.7597, 0.2448, 0.0894], ["Ge", 0.5032, 0.4936, 0.089], ["Ge", 0.7514, 0.7479, 0.0896], ["Ge", 0.3842, 0.1315, 0.0456], ["Ge", 0.3561, 0.6083, 0.0418], ["Ge", 0.8753, 0.1113, 0.0402], ["Ge", 0.864, 0.6226, 0.0394], ["Si", 0.1154, 0.3726, 0.0464], ["Si", 0.1359, 0.8814, 0.0405], ["Si", 0.6376, 0.3737, 0.0461], ["Si", 0.621, 0.8758, 0.0476], ["Si", 0.2466, 0.034, 0.0002], ["Si", 0.205, 0.5013, 0.9966], ["Si", 0.7308, 0.9965, 0.0004], ["Si", 0.7144, 0.5148, 0.9966], ["Ge", 0.02, 0.2309, 0.9975], ["Ge", 0.0201, 0.7327, 0.9995], ["Ge", 0.5476, 0.2239, 0.0007], ["Ge", 0.5263, 0.7074, 0.0088], ["O", 0.9588, 0.8734, 0.8742], ["Ti", 0.4527, 0.3573, 0.7808], ["O", 0.3501, 0.7586, 0.8138], ["Mg", 0.3873, 0.0919, 0.7076], ["Ti", 0.0964, 0.9629, 0.856], ["N", 0.7407, 0.5204, 0.7257], ["O", 0.5062, 0.8308, 0.5563], ["Mg", 0.4348, 0.4864, 0.9495], ["Mg", 0.9095, 0.0816, 0.6078], ["O", 0.3474, 0.0189, 0.5758], ["O", 0.5719, 0.9023, 0.7976], ["Mg", 0.1961, 0.1935, 0.5449], ["Ti", 0.8469, 0.854, 0.9148], ["O", 0.7343, 0.4678, 0.6383], ["Mg", 0.9071, 0.2407, 0.5275], ["O", 0.4678, 0.1801, 0.6567], ["O", 0.2407, 0.0718, 0.6592], ["O", 0.7081, 0.6859, 0.7903], ["O", 0.5602, 0.3403, 0.7377], ["O", 0.1509, 0.7921, 0.586], ["O", 0.0587, 0.3208, 0.5469], ["O", 0.3799, 0.3343, 0.8414], ["Mg", 0.7372, 0.864, 0.652], ["Mg", 0.4086, 0.7077, 0.5236], ["O", 0.704, 0.6501, 0.5862], ["O", 0.8159, 0.2444, 0.5852], ["O", 0.0854, 0.8884, 0.656], ["Mg", 0.8715, 0.9029, 0.5267], ["Ti", 0.6547, 0.9494, 0.7479], ["Mg", 0.1559, 0.2184, 0.6353], ["N", 0.1009, 0.3793, 0.7656], ["Ti", 0.7504, 0.3495, 0.8294], ["O", 0.3705, 0.6115, 0.9042], ["O", 0.1779, 0.7061, 0.7508], ["O", 0.7352, 0.4922, 0.8619], ["Mg", 0.3526, 0.7679, 0.878], ["O", 0.0151, 0.5488, 0.5054], ["N", 0.0033, 0.2938, 0.9435], ["O", 0.2952, 0.9435, 0.7291], ["Ti", 0.4715, 0.2724, 0.8933], ["O", 0.9375, 0.6171, 0.7477], ["O", 0.9366, 0.4579, 0.6062], ["N", 0.9695, 0.5271, 0.8961], ["O", 0.8952, 0.8344, 0.761], ["O", 0.4445, 0.9227, 0.8899], ["Ti", 0.8889, 0.3922, 0.9179], ["O", 0.0899, 0.8968, 0.7924], ["O", 0.289, 0.2852, 0.5914], ["Mg", 0.8736, 0.1245, 0.6974], ["O", 0.1835, 0.5381, 0.5788], ["Mg", 0.375, 0.3939, 0.5431], ["Ti", 0.239, 0.3486, 0.7327], ["O", 0.5989, 0.1278, 0.5801], ["O", 0.1156, 0.079, 0.5877], ["Mg", 0.2871, 0.0207, 0.8978], ["Ti", 0.7779, 0.6849, 0.7408], ["O", 0.8906, 0.3526, 0.4729], ["Mg", 0.0678, 0.7195, 0.8935], ["Ti", 0.0442, 0.475, 0.5614], ["O", 0.4456, 0.5261, 0.5061], ["Ti", 0.4062, 0.3086, 0.6343], ["N", 0.7432, 0.2643, 0.6828], ["O", 0.0108, 0.0672, 0.7317], ["O", 0.6919, 0.8219, 0.7133], ["Ti", 0.8722, 0.5921, 0.8561], ["Mg", 0.302, 0.7822, 0.7019], ["O", 0.7931, 0.0274, 0.6547], ["O", 0.9597, 0.6654, 0.5778], ["O", 0.5662, 0.0619, 0.7236], ["O", 0.7885, 0.7105, 0.8938], ["O", 0.329, 0.1979, 0.9032], ["O", 0.7096, 0.4401, 0.5419], ["Mg", 0.5303, 0.7058, 0.7933], ["Ti", 0.6705, 0.2932, 0.5584], ["O", 0.5415, 0.6741, 0.6518], ["O", 0.1933, 0.841, 0.8831], ["Mg", 0.9786, 0.1711, 0.8826], ["O", 0.2392, 0.705, 0.5], ["O", 0.2621, 0.4273, 0.9568], ["Mg", 0.6746, 0.209, 0.7496], ["O", 0.5597, 0.732, 0.8622], ["Ti", 0.5062, 0.0023, 0.5618], ["Ti", 0.994, 0.8053, 0.6167], ["Ti", 0.9456, 0.9938, 0.7771], ["O", 0.602, 0.2959, 0.8172], ["O", 0.4024, 0.8385, 0.4688], ["N", 0.2257, 0.5356, 0.8282], ["Mg", 0.7143, 0.6107, 0.5258], ["Mg", 0.2749, 0.9071, 0.7898], ["Ti", 0.374, 0.5048, 0.8573], ["O", 0.7126, 0.2258, 0.5042], ["N", 0.338, 0.2404, 0.7622], ["O", 0.1171, 0.2987, 0.8569], ["Mg", 0.2553, 0.2082, 0.8262], ["O", 0.7799, 0.4404, 0.9588], ["O", 0.0053, 0.6814, 0.8304], ["O", 0.7788, 0.7703, 0.5024], ["Ti", 0.8692, 0.3326, 0.6465], ["O", 0.562, 0.139, 0.8936], ["Mg", 0.6307, 0.1025, 0.6453], ["Ti", 0.4885, 0.79, 0.6174], ["Ti", 0.6562, 0.4086, 0.6914], ["Ti", 0.7358, 0.1207, 0.9083], ["O", 0.4209, 0.6893, 0.739], ["Mg", 0.5741, 0.5285, 0.6099], ["O", 0.9452, 0.4066, 0.6925], ["O", 0.1254, 0.616, 0.9828], ["N", 0.5958, 0.5957, 0.9741], ["O", 0.8696, 0.0572, 0.9248], ["O", 0.3359, 0.8308, 0.6368], ["O", 0.1145, 0.0711, 0.8982], ["Ti", 0.0261, 0.7379, 0.7765], ["O", 0.9779, 0.2039, 0.6487], ["N", 0.8082, 0.26, 0.8798], ["Ti", 0.2567, 0.6661, 0.6103], ["O", 0.9813, 0.7776, 0.947], ["O", 0.0206, 0.8663, 0.4966], ["O", 0.4011, 0.6426, 0.585], ["O", 0.782, 0.0523, 0.7583], ["N", 0.6428, 0.1009, 0.9733], ["Ti", 0.89, 0.4458, 0.7458], ["O", 0.8664, 0.7292, 0.6508], ["O", 0.9138, 0.4648, 0.8131], ["O", 0.2696, 0.6249, 0.6652], ["O", 0.8076, 0.3101, 0.773], ["O", 0.4903, 0.3067, 0.9564], ["Mg", 0.1821, 0.2838, 0.9215], ["O", 0.9719, 0.0715, 0.8277], ["O", 0.9042, 0.9106, 0.5886], ["O", 0.5148, 0.3631, 0.5831], ["O", 0.4621, 0.5412, 0.8096], ["O", 0.921, 0.0701, 0.5122], ["Ti", 0.2208, 0.9733, 0.612], ["Mg", 0.4997, 0.0173, 0.9405], ["O", 0.1536, 0.139, 0.9856], ["Mg", 0.1427, 0.9906, 0.7033], ["O", 0.6271, 0.6299, 0.469], ["O", 0.51, 0.441, 0.8943], ["O", 0.2601, 0.3201, 0.6737], ["O", 0.251, 0.0331, 0.8325], ["Ti", 0.2996, 0.627, 0.7804], ["Mg", 0.4262, 0.5722, 0.6922], ["Mg", 0.6286, 0.5965, 0.8965], ["O", 0.3018, 0.2846, 0.5018], ["O", 0.3316, 0.9903, 0.9609], ["O", 0.1436, 0.123, 0.4835], ["O", 0.7721, 0.886, 0.9705], ["Mg", 0.0833, 0.724, 0.527], ["O", 0.3465, 0.4697, 0.7448], ["O", 0.5231, 0.0318, 0.5032], ["Ti", 0.0856, 0.431, 0.8211], ["Ti", 0.8332, 0.5994, 0.6146], ["Ti", 0.5779, 0.8868, 0.8575], ["O", 0.706, 0.9526, 0.8857], ["O", 0.4983, 0.4376, 0.6618], ["O", 0.5784, 0.9256, 0.6273]]}, "definitions": "The barrier for holes is the channel's valence edge less the insulator's, and that for electrons is the insulator's conduction edge less the channel's. By our own rule, the glass's valence edge passes over one filled level for every 20 anions, which in oxides usually puts it 0.2 to 0.7 eV under the highest, and with nitrogen can put it further. Its conduction edge passes over up to as many empty levels that are spread over fewer than ten atoms.", "run_times": ["r²SCAN and HSE06 on the channel's crystal in our DFT code (8 atoms): 227 s on 16 vCPUs (AMD EPYC).", "melt, quench and vibrations of the glass with PET-MAD, 6 runs (112 atoms): 2,342 to 2,683 s each on 4 vCPUs (AMD EPYC).", "r²SCAN relaxation of the glass in our DFT code, 6 runs (112 atoms): 168 to 383 s each on 16 vCPUs (AMD EPYC, Intel Xeon).", "levels of the glass in our DFT code, once with HSE06 and twice with dielectric-dependent PBE0, 6 runs (112 atoms): 329 to 801 s each on 16 vCPUs (AMD EPYC, Intel Xeon).", "melt and quench of the insulator on the channel with PET-MAD, 10 runs (244 atoms): 543 to 1,550 s each on 16 vCPUs (AMD EPYC, Intel Xeon).", "r²SCAN relaxation of the stack in our DFT code, 10 runs (244 atoms): 250 to 735 s each on 16 vCPUs (AMD EPYC, Intel Xeon)."]}